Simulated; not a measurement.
{"formula": "SrCuMnS3", "space_group": "P2_1/m", "property": "plasma frequency and Fermi velocity", "method": {"name": "r²SCAN", "program": "The DFT code and BoltzTraP2 26.3.1", "known_error": "In our tests on 28 metals, its plasma frequencies missed the measured ones by 13% in the median and were mostly too high, most of all in the magnets Fe and FeSn, at 1.7 and 2.6 times the measured."}, "notes": ["BoltzTraP2 interpolated the bands from 637 irreducible k-points. The sums over the Fermi surface are at 300 K, without spin–orbit coupling. The plasma frequency is Drude's, unscreened. All electrons are taken to have one mean free path λ, which isn't calculated. Correlations that make electrons heavier are left out.", "These are the figures of the magnetic order that is given, and can change much with that order.", "The remaining notes are on the crystal's structure and ground state.", "Without a U, r²SCAN can turn an insulating sulfide or selenide with moments into a metal, as r²SCAN did GaV₄S₈ in our tests, though most such metals had no gap in HSE06 either.", "r²SCAN can give a metal moments that are too large, or that the real one lacks, and can choose the wrong order."], "structure": {"cell": {"a": 7.751, "b": 3.832, "c": 8.38, "beta": 107.5}, "sites": [["Sr", "2e", 0.2048, 0.25, 0.2433], ["Cu", "2e", 0.0861, 0.25, 0.5918], ["Mn", "2e", 0.6736, 0.25, 0.1499], ["S", "2e", 0.1076, 0.25, 0.8675], ["S", "2e", 0.5485, 0.25, 0.8556], ["S", "2e", 0.7628, 0.25, 0.4532]], "relaxed_in": "r²SCAN", "starting_structure": "a calculated one from the Alexandria database"}, "values": {"plasma_frequency_eV": 0.88, "rms_fermi_velocity_1e5_m_per_s": 1.29, "resistivity_times_mean_free_path_1e-16_ohm_m2": 91.0, "lowest_plasma_frequency_eV": 0.46, "highest_plasma_frequency_eV": 1.25, "resistivity_times_mean_free_path_along_best_axis_1e-16_ohm_m2": 49.9, "resistivity_times_mean_free_path_along_worst_axis_1e-16_ohm_m2": 230}, "ground_state": {"method": "r²SCAN", "program": "dft", "energy_above_hull_meV_per_atom": 63, "magnetic_order": "antiferromagnetic"}, "notes_on_the_results": {"notes": ["The plasma frequency is 1.25 eV along b, 0.72 at 5° from the normal to the ab plane and 0.46 at 5° from a, with a root mean square of 0.88. On their own k-mesh, these sums have 0.35 states per eV and atom at the Fermi level.", "The resistivity times λ is 49.9 × 10⁻¹⁶ Ω m² along b, 116 at 5° from the normal to the ab plane and 230 at 5° from a, with a harmonic mean of 91.0."]}, "run_times": {"this_property": ["r²SCAN single point with band energies, 5 runs (12 atoms, 378 k-points, spin-polarised): from 41 s (bands at 91 k-points) to 89 s (bands at 320 k-points) on 16 vCPUs (AMD EPYC), summing to 6.0 min.", "BoltzTraP2, band interpolation and Boltzmann transport, 3 runs (12 atoms, 10 bands): from 4 s (91 irreducible k-points) to 5 s (637 irreducible k-points) on 4 vCPUs (AMD EPYC), summing to 13 s.", "Together these used 97 vCPU-minutes."]}}